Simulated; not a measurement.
{"material": "amorphous SiO₂/largely crystalline HfO₂ with an oxide layer of 75% Pm and 25% Eu", "family": "dipole layers between amorphous silica and largely crystalline hafnia", "design": {"dopant": "Eu", "codopant": "Pm", "share": 75}, "added_cations_1e14_per_cm2": {"Eu": 1.81, "Pm": 5.44}, "method": "Learned potentials made this structure. NEP89 quenched the two films, and PET-MAD relaxed them, and then, with every mass set to 25 u, melted the middle of the stack at 5000 K, held it at 3200 K for 4.5 ps, cooled it to 1400 K in 9 ps and then to 100 K, and relaxed it. r²SCAN in VASP at 420 eV (PAW, Γ point, dipole correction) then relaxed it for up to 12 steps, towards 0.12 eV/Å. Atoms tagged 0 stayed where the potentials put them, and those tagged 2 moved as one body. A threshold shift is the vacuum step of a blank, which is the same stack with a layer of HfO₂, less this stack's. The learned potential is poor for open 4f shells, so it melted Y in place of Eu, and only the DFT relaxation tells the two apart. There Eu is trivalent, with its 4f electrons held in the core, so their levels are left out of the gap. The learned potential is poor for open 4f shells, so it melted La in place of Pm, and only the DFT relaxation tells the two apart. There Pm is trivalent, with its 4f electrons held in the core, so their levels are left out of the gap. Our DFT code has no PAW file of Eu, Gd or Yb with 4f in the core, so VASP calculated these cells. The undoped ones are our DFT code's.", "check_against_measurements": {"summary": "This method missed its check against measured shifts twice. At first, against the stack with no layer, only three of La, Al, Y, Mg and Sc had the right sign, where four were asked. The blank was brought in after that, and Ti, Ta, Sr and three lanthanides were tried, the last with Y standing in for them in the melt. Differences between layers were then 0.32 V off (root mean square), where 0.25 was allowed and predicting no change gives 0.44. Against the blank, ten of the 11 shifts were too negative, and two of the three measured as positive weren't reproduced. The most negative shift was about twice the largest reported for it, and for the four new elements with negative measured shifts, differences were no better than predicting none. So the check supports a large change's direction, and not its size. Most measured doses are unknown, and two values are inferred from abstracts. The other elements, and the gap, thickness and energy, are unchecked.", "properties": {"threshold shift": {"bar": "missed, with differences between layers 0.32 V off, where 0.25 was allowed and predicting no change gives 0.44, and two of three measured positive shifts not reproduced", "least_change_taken_as_resolved": "0.75 V"}}}, "limits": "There is no silicon channel, gate metal or fixed charge, and the layer was put at the interface by hand. The potentials have no explicit long-range electrostatics. PET-MAD's energies favour large dipoles more than r²SCAN's do, so it probably exaggerates differences between layers. The slab's free faces can set its gap. The melt's height is fixed by an assumed volume for each oxide, which the added thickness mostly repeats.", "caution": "Some of these results are doubtful; see the notes after them.", "zero_of_the_shifts": "The blank only adds HfO₂ to HfO₂, which should shift nothing, yet its vacuum step lies 0.26 ± 0.05 V from that of the stack with no layer, for an unknown cause. So the zero of these shifts is unsure by about that much, and those from the blank were mostly more negative than the measured ones.", "cells": 128, "threshold_shift_V": {"mean": -0.5, "standard_error": 0.063}, "added_thickness_angstrom": {"mean": 2.676, "standard_error": 0.02}, "slab_gap_r2SCAN_plus_HSE06_opening_eV": {"mean": 5.013, "standard_error": 0.04}, "energy_per_cation_from_crystalline_oxide_eV": {"mean": -0.23, "standard_error": 0.029}, "single_cells_shifts_V": [0.46, -1.17, -0.44, -1.61, -0.6, -0.46, -1.75, -1.22, -0.27, -1.75, -0.11, -1.32, -0.91, -0.97, 0.13, -0.43, -0.88, -1.7, -1.02, -0.46, -0.3, -0.16, -0.29, -0.71, -0.21, -1.55, -1.27, 0.24, -0.86, -1.61, -0.03, -1.38, -0.52, -0.88, 0.55, -1.45, -0.2, -0.4, -0.29, 0.09, -0.6, -0.7, -0.72, -0.89, -0.24, 1.2, 0.55, 0.69, -0.63, -0.33, -1.01, -0.93, -0.78, -0.39, 0.51, 0.88, -0.31, -0.24, -0.62, -2.11, -0.19, -0.9, 0.11, -0.07, -0.69, -0.56, -0.54, -0.75, 0.84, 0.91, -0.85, 1.06, 1.01, -1.05, -0.98, -0.27, -0.58, -1.82, -0.5, -1.49, -1.52, 0.15, -0.13, -0.5, -0.32, -0.26, 0.64, 1.15, -0.44, -0.91, -0.53, -1.21, -0.87, 0.62, 0.52, -0.22, -1.82, -0.97, -0.85, -1.54, -0.72, -0.27, -1.33, 0.0, -0.27, -2.26, -0.26, 0.43, 0.86, 0.14, -0.19, -0.96, -1.21, -0.36, -0.36, -0.32, -1.09, -0.69, 0.33, -0.65, -0.35, -0.18, -0.7, -0.61, 0.24, -1.09, -1.3, -0.2], "report": "Means over 128 cells, each ± its standard error. Learned potentials melted, quenched and relaxed them, and r²SCAN relaxed their middles further.\nThreshold shift from the blank: −0.50 ± 0.06 V. Single cells scatter by 0.72 V, with quartiles of −0.94, −0.50 and −0.19 V.\nThat is a dipole of −0.18 ± 0.02 D for each added cation, counted positive where the hafnia's side is positive.\nFrom the stack with no layer, the shift would be −0.24 ± 0.06 V. The check against measurements didn't settle which zero is better.\nFormal ionic charges on the same atoms, with no electronic screening, would give −0.21 ± 0.32 V from the blank.\nNo measured shift was compared for Eu.\nNo measured shift was compared for Pm.\nEu: effective coordination number 5.4, with Eu–O bonds of 2.31 Å. Of its oxygens, 45% also bind Si and 54% Hf. Its depths have a standard deviation of 2.1 Å.\nPm: effective coordination number 5.3, with Pm–O bonds of 2.36 Å. Of its oxygens, 48% also bind Si and 55% Hf. Its depths have a standard deviation of 2.0 Å.\nAgainst the stack with no layer, Si–O–Si bridges change by −2.7 ± 0.2 a cell, and oxygens on just one Si by +5.6 ± 0.4. Against the blank, whose HfO₂ itself opens about two bridges, they change by −0.7 ± 0.2 and +1.5 ± 0.4.\nThickness added to the stack with no layer: +2.68 ± 0.02 Å. The melt was held 2.86 Å taller, by an assumed 39.4 Å³ for each added cation with its oxygen, so this thickness mostly repeats an input.\nGap of the whole slab: 5.01 ± 0.04 eV, against 5.09 in the blank. It is r²SCAN's mean of 3.97 eV, plus the 1.04 eV that HSE06 adds in 4 of the cells.\nIn r²SCAN the highest filled state lies 92% on O, with 21% in the two unmelted outer layers. In r²SCAN the lowest empty state lies 59% on Hf, 21% on O, 12% on Pm, with 60% in the two unmelted outer layers. A state's shares are of its weight inside VASP's PAW spheres, and another division would give other shares.\nEnergy to take in a cation from Eu₂O₃ (space group 206, relaxed in r²SCAN in VASP) and Pm₂O₃ (space group 206, relaxed in r²SCAN in VASP): −0.23 ± 0.03 eV. It includes what the fast quench leaves in the glass.\nThe learned potential is poor for open 4f shells, so it melted Y in place of Eu, and only the DFT relaxation tells the two apart. There Eu is trivalent, with its 4f electrons held in the core, so their levels are left out of the gap.\nThe learned potential is poor for open 4f shells, so it melted La in place of Pm, and only the DFT relaxation tells the two apart. The undoped ones are our DFT code's.\nr²SCAN's root mean square force on the melted atoms was 0.43 eV/Å before it relaxed them. The largest force left in a cell has a median of 0.19 eV/Å, and is at most 2.45.", "notes_on_the_results": {"known_limit": "Where our DFT code holds a lanthanide's 4f shell in the core, it uses pslibrary's PAW files with an added f projector. That projector was set by agreement with VASP, so a repeat in VASP isn't wholly independent. "}, "run_times": ["melt and quench of 2 cells with the learned potential PET-MAD, 64 runs (164 atoms): 1,916 to 7,999 s each on 4 vCPUs (AMD EPYC, Intel Xeon).", "r²SCAN relaxation in VASP, 128 runs (164 atoms): 861 to 7,116 s each on 16 vCPUs (AMD EPYC, Intel Xeon).", "HSE06 single point in VASP, 4 runs (164 atoms): 1,146 to 2,007 s each on 16 vCPUs (AMD EPYC)."]}